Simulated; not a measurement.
{"formula": "MgNiIn", "space_group": "P2_1/m", "property": "Bader charges", "method": {"name": "r²SCAN, with Bader's analysis of the density", "program": "our DFT code", "known_error": "In our tests on over 100 crystals, our DFT code's and VASP's mean charges of an element differed by 0.01 e in the median, and by about 0.3 e at most, in perchlorates, where our DFT code's match a calculation with all the electrons."}, "notes": ["A Bader charge is not an oxidation state: in a salt it's usually smaller, and in an alloy it also counts how the atoms share the space.", "Our own script averages the atoms' charges, and gives any maximum of the density on a bond between two like atoms of a non-metal or metalloid to those atoms.", "Electrons between the atoms, as in an electride, count as an atom's unless the density has a maximum there."], "structure": {"cell": {"a": 5.131, "b": 4.37, "c": 5.321, "beta": 107.84}, "sites": [["Mg", "2e", 0.1128, 0.25, 0.3819], ["Ni", "2e", 0.1093, 0.25, 0.8888], ["In", "2e", 0.6131, 0.25, 0.8776]], "relaxed_in": "r²SCAN", "starting_structure": "a calculated one from the Alexandria database"}, "values": {"mean_charges_e": {"Mg": 1.47, "Ni": -1.33, "In": -0.15}, "mean_basin_volumes_Å3": {"Mg": 7.6, "Ni": 22.9, "In": 26.4}}, "ground_state": {"method": "r²SCAN", "program": "our DFT code", "energy_above_hull_meV_per_atom": 71, "magnetic_order": "none"}, "notes_on_the_results": {"notes": ["The remaining notes are on the crystal's structure and ground state.", "The crystal lies 71 meV per atom above another structure of this formula, one from Alexandria in space group Fddd."]}, "run_times": {"this_property": ["Our DFT code, r²SCAN single point with Bader charges (6 atoms, 768 k-points): 54 s on 4 vCPUs (Intel Xeon)."]}}